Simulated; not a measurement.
{"property": "XPS core-level shifts at a defect", "host": "bixbyite In₂O₃", "formula": "In2O3", "space_group": "Ia-3", "defect": "an interstitial H", "symbol": "H_i(+1)", "charge": 1, "series": ["Core-level shifts of the host's atoms around an interstitial guest in bixbyite In₂O₃"], "method": "Every value is calculated by DFT, and not measured, in the plane-wave PAW program VASP 6.6.1. The cell has 160 sites, on a lattice from r²SCAN in our DFT code, with one mean-value k-point, a cutoff of 410 eV and the PAW files H, In_d and O. The start is the lowest state of this charge in an earlier search of many sites, shapes and spins, in r²SCAN and HSE06. Its relaxation is in the meta-GGA r²SCAN, as a closed shell. That state's bonds, charges and core levels are used to choose at most three atoms, within 5.5 Å of the defect. On that structure, r²SCAN, the screened hybrid HSE06 and the GGA PBEsol give each one's binding energy as the difference of two total energies (ΔSCF), without and with a whole core hole. Its electron leaves the cell, the valence electrons relax, and the atoms and the other core electrons are held. The hole has no spin, and there is no spin–orbit coupling. Such an energy holds a constant of the PAW file, so only its shift is given, from a reference in the same supercell. Our own code aligns each cell with the perfect one by its far atoms' core levels, and takes out the potential of a charged defect's images, as Kumagai and Oba's point charges (Phys. Rev. B 89, 195205) in the crystal's calculated static permittivity. Bader charges are from critic2, with the smooth valence density summed in the whole density's basins, so they can differ from all-electron ones. The warm-ups start from neutral atoms' density, which in a charged cell draws a harmless warning from VASP's mixer (BRMIX).", "definitions": "A positive shift is to a higher binding energy. It's that between two peaks of one sample, with one Fermi level, in the limit of few defects. A defect that moves the Fermi level also moves all the peaks together, which isn't counted. A charged defect's own potential is counted, with no screening by free carriers or by a nearby defect of the other sign. The initial-state part is from the Kohn–Sham core level in the ground state, and the screening part is the rest, which is negative where the electrons screen the hole better than at the reference. The final state is the one that an SCF with a closed shell reached, and there are no satellites, widths or intensities. Few atoms lie beside a dilute defect, so a shift doesn't show that its peak could be seen. A small v is a vacancy.", "lab_check": "This method missed its lab check, whose mark was a mean miss of 25%. On 36 shifts of a host's atom with one or two known bonds changed, r²SCAN's mean miss was 0.63 eV, or 56% of the measured shifts' mean size (59% in HSE06 and 52% in PBEsol). Of the 34 that were measured at 0.3 eV or more, it gave 33 the right sign and 1 almost no shift, but it gave the smaller shift of Si–H in silicon the wrong sign. All are lines of O, C, Si, Ge or As, so no metal's line was checked, and none was measured at a lone defect in a bulk crystal. They are of the same bond at a surface, at an interface or in a film, where its strain, screening and charge differ. Our shift was too large in 13 of the 14 where our defect was charged (mostly O–H), and too small in 15 of the 22 where it was neutral. On 6 shifts between two forms of a guest, mostly in heavily doped or implanted samples, r²SCAN's mean miss was 2.55 eV (89%), with every sign right. Most of that miss is from two shifts in SiO₂ between forms of opposite charge, which it made about 2.5 times too large.", "known_error": "In our tests in r²SCAN, a cell about twice as large moved 35 shifts at 16 charged defects by a mean 0.02 eV (1.5% of their mean size) and at most 0.08, and 12 shifts at 6 neutral ones by a mean 0.04 eV (6%) and at most 0.15, at a deep defect in silicon. A cutoff of 600 eV with harder PAW files for the light elements moved 20 shifts by a mean 0.01 eV (0.7%). Like atoms' core levels in the perfect cells differ by up to 0.04 eV, and mostly by under 0.01, so a shift of under 0.1 eV means little. Searching 61 defects again, with three times the random moves, found a lower state at 7 of their 183 stable charges (4%).", "notes": ["H has no core level.", "In the lab check, r²SCAN gave this defect's O with 1 H at 0.99 Å, 4 In at 2.24 to 2.68 Å and 1 O at 2.60 Å a 1s shift of +2.25 eV from the host's mean line. That is 32% off the +1.70 eV that was measured for the same bonds at a surface, at an interface or in a film (Chen 2022, arXiv 2308.11404)."], "lines": [{"line": "O 1s", "atom": "O2", "which": "an O that is bonded to H, and is on or near a site of its own, 1.0 Å from the nearest part of the defect", "neighbours_in_r²SCAN": "1 H at 0.99 Å, 4 In at 2.24 to 2.68 Å and 1 O at 2.60 Å", "Bader_charge_in_r²SCAN_e": -1.35, "against": "the line of O in the perfect crystal", "shift_eV": {"r²SCAN": 2.25, "HSE06": 2.27, "PBEsol": 2.02}, "agreement_between_methods": "The three methods agree on the sign. They span 0.25 eV, or 11% of their mean size.", "parts_in_r²SCAN_eV": {"initial_state": 1.57, "screening": 0.68}, "alignment_and_images_included_in_r²SCAN_eV": 0.3, "reference_sites_in_r²SCAN": [{"neighbours": "4 In at 2.13 to 2.23 Å", "Bader_charge_e": -1.29}]}, {"line": "In 3d", "atom": "In17", "which": "the In whose bonds the defect changes most, or one of several such, which is on or near a site of its own, 3.7 Å from the nearest part of the defect", "neighbours_in_r²SCAN": "6 O at 2.08 to 2.68 Å", "Bader_charge_in_r²SCAN_e": 1.92, "against": "the line of In on the same kind of site in the perfect crystal", "shift_eV": {"r²SCAN": 0.64, "HSE06": 0.66, "PBEsol": 0.61}, "shift_from_the_mean_line_of_all_its_sites_eV": {"r²SCAN": 0.65, "HSE06": 0.67, "PBEsol": 0.62}, "agreement_between_methods": "The three methods agree on the sign. They span 0.05 eV, or 8% of their mean size.", "parts_in_r²SCAN_eV": {"initial_state": 0.65, "screening": -0.01}, "alignment_and_images_included_in_r²SCAN_eV": 0.29, "reference_sites_in_r²SCAN": [{"share": 0.25, "neighbours": "6 O at 2.18 Å", "Bader_charge_e": 1.94, "shift_from_the_mean_eV": -0.04}, {"is_this_atom's": true, "share": 0.75, "neighbours": "6 O at 2.13 to 2.23 Å", "Bader_charge_e": 1.93, "shift_from_the_mean_eV": 0.01}]}], "structure_in_r²SCAN": {"shape": "One H lies between the sites, with 1 O at 0.99 Å.", "largest_force_eV_per_Å": 0.03, "triplet_above_the_closed_shell_at_this_structure_and_k_point_eV": 2.32, "nearest_and_most_shifted_atoms": {"columns": "atom, x, y and z (Å from the defect's middle), Bader charge (e), and initial-state shift (eV; In 3d and O 1s) from its own site in the perfect crystal, or for one of the defect's own atoms from its reference", "rows": ["H1 0.000 0.000 0.000 +0.64 –", "O2 -0.675 0.383 -0.616 -1.35 +1.57", "O3 1.268 0.554 1.108 -1.31 +0.47", "In4 0.244 2.246 0.211 +1.92 +0.59", "O5 -1.001 -1.752 1.578 -1.29 +0.35", "O6 1.397 -1.758 -1.237 -1.29 +0.37", "In7 -2.409 -0.863 0.172 +1.93 +0.51", "In8 -0.110 -0.874 -2.442 +1.93 +0.45", "O9 -1.372 -2.212 -1.186 -1.28 +0.39", "In10 2.765 -0.797 0.183 +1.94 +0.34", "In11 0.540 -0.800 2.735 +1.93 +0.32", "In12 0.202 -3.005 0.179 +1.93 +0.33", "O13 1.766 -2.200 1.519 -1.28 +0.32", "O14 -1.371 2.881 1.507 -1.28 +0.41", "O15 1.783 2.895 -1.163 -1.28 +0.39", "O16 -1.009 3.234 -1.269 -1.28 +0.65", "In17 -2.407 1.806 -2.085 +1.92 +0.65", "O18 -1.353 0.622 -3.466 -1.28 +0.57", "O19 -3.600 0.206 -1.262 -1.28 +0.58"]}, "primitive_cell_Å": ["5.0785 5.0785 5.0785", "5.0785 -5.0785 -5.0785", "-5.0785 5.0785 -5.0785"], "supercell_matrix": [[-1, 1, 0], [-1, -1, -2], [-1, -2, -1]], "nearest_image_Å": 14.4}, "run_times": ["r²SCAN relaxation in VASP, with core levels, a triplet's single point and Bader charges (161 atoms): 1,463 s on 16 vCPUs (AMD EPYC).", "r²SCAN relaxation of the perfect cell in VASP, with core levels and Bader charges (160 atoms): 545 s on 16 vCPUs (AMD EPYC).", "r²SCAN single point in VASP, and its Bader charges in critic2, 2 runs (160 to 161 atoms): 489 to 965 s each on 16 vCPUs (AMD EPYC).", "r²SCAN single points without a core hole and with each, in VASP, from a semilocal warm-up, 3 runs (160 to 161 atoms): 1,473 to 2,514 s each on 16 vCPUs (AMD EPYC).", "HSE06 single point without a core hole, in VASP, from a semilocal warm-up, 2 runs (160 to 161 atoms): 1,513 to 1,614 s each on 16 vCPUs (Intel Xeon).", "HSE06 single point with a core hole, in VASP, from a semilocal warm-up, 5 runs (160 to 161 atoms): 1,408 to 2,764 s each on 16 vCPUs (AMD EPYC, Intel Xeon).", "PBEsol single points without a core hole and with each, in VASP, from a semilocal warm-up, 3 runs (160 to 161 atoms): 446 to 1,126 s each on 16 vCPUs (AMD EPYC).", "PBEsol single point without a core hole, in VASP, from a semilocal warm-up (160 atoms): 215 s on 16 vCPUs (AMD EPYC)."]}